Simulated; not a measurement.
{"formula": "V2Pd9Ag", "space_group": "P4/mmm", "property": "electric field gradients and quadrupole couplings", "method": {"name": "r²SCAN", "program": "our DFT code", "known_error": "In our tests on 74 crystals, none a known magnet or with a U, 83 quadrupole couplings lay typically 10% from the measured ones, but small ones can be far off, and in four salts with nearly degenerate d orbitals Fe's Mössbauer splittings were mostly 1.6 to 3 times too large."}, "notes": ["The gradients are for atoms at rest. Vzz is the tensor's principal value of largest size. A coupling is the size of eQVzz/h, for the isotope's tabulated quadrupole moment Q (Stone, IAEA, INDC(NDS)-0833, 2021). A site's number counts its element's sites in the structure's order.", "The gradients are those of the magnetic state, whose order, uneven filling of the orbitals or slight distortion can give a site a gradient or an asymmetry that the structure's symmetry forbids. Where it makes a site's atoms differ, the largest is given. An NQR line leaves out the hyperfine field of that order, which would split it.", "The remaining notes are on the crystal's structure and ground state.", "r²SCAN can give a metal moments that are too large, or that the real one lacks, and can choose the wrong order."], "caution": "Some of these results are doubtful; see the notes after them.", "structure": {"cell": {"a": 3.889, "c": 11.763}, "sites": [["V", "2g", 0, 0, 0.3295], ["Pd", "1c", 0.5, 0.5, 0], ["Pd", "2e", 0, 0.5, 0.5], ["Pd", "2h", 0.5, 0.5, 0.3388], ["Pd", "4i", 0, 0.5, 0.1769], ["Ag", "1a", 0, 0, 0]], "relaxed_in": "r²SCAN", "starting_structure": "a calculated one from the Alexandria database"}, "values": {"sites": {"V": {"Vzz_1e21_V_per_m2": -0.87, "asymmetry": 0.0, "Vzz_axis": "along c", "isotope": "51V", "quadrupole_coupling_size_MHz": 1.1, "highest_NQR_line_MHz": 0.235}, "Pd1": {"Vzz_1e21_V_per_m2": 0.82, "asymmetry": 0.0, "isotope": "105Pd", "quadrupole_coupling_size_MHz": 13.0, "highest_NQR_line_MHz": 3.91}, "Pd2": {"Vzz_1e21_V_per_m2": -5.53, "asymmetry": 0.33, "isotope": "105Pd", "quadrupole_coupling_size_MHz": 88.2, "highest_NQR_line_MHz": 25.9}, "Pd3": {"Vzz_1e21_V_per_m2": -6.44, "asymmetry": 0.0, "isotope": "105Pd", "quadrupole_coupling_size_MHz": 103, "highest_NQR_line_MHz": 30.8}, "Pd4": {"Vzz_1e21_V_per_m2": -4.61, "asymmetry": 0.61, "isotope": "105Pd", "quadrupole_coupling_size_MHz": 73.6, "highest_NQR_line_MHz": 20.8}, "Ag": {"Vzz_1e21_V_per_m2": 2.05, "asymmetry": 0.0}}}, "ground_state": {"method": "r²SCAN", "program": "our DFT code", "energy_above_hull_meV_per_atom": 5, "magnetic_order": "antiferromagnetic"}, "notes_on_the_results": {"notes": ["At V, a coarser mesh of k-points changes the gradient by 9%.", "By Löwdin's projections, V's d orbitals hold 3.67 electrons, and dxy + dx²−y² − (dxz + dyz)/2 − dz² is −0.06, with z along the axis of Vzz. These counts move charge from anions to cations, so they compare only between sites with like neighbours, and to about 0.03 electron. A positive imbalance makes Vzz more positive, but uneven p orbitals, which aren't counted, often outweigh it.", "The gradient at Pd1, Pd2, Pd3 and Pd4 is what is left of large parts that cancel. In our repeats of gradients over 0.3 × 10²¹ V/m² that passed our other checks, our DFT code's and VASP's sizes differed by over a quarter at 3 of 36 sites of Pd and 12 of 55 of Pt.", "At Pd1, Pd2, Pd3, Pd4 and Ag, a coarser mesh of k-points may change the gradient by up to a quarter, or by 0.04 × 10²¹ V/m² where it is small."]}, "run_times": {"this_property": ["Our DFT code, r²SCAN single point with electric field gradients, 2 runs (24 atoms, spin-polarised): 1.9 min (294 k-points) and 2.5 min (512 k-points) on 16 vCPUs (AMD EPYC).", "Our DFT code, r²SCAN single point (24 atoms, 294 k-points, spin-polarised): 2.1 min on 16 vCPUs (AMD EPYC).", "Together these used 1.7 vCPU-hours."]}}